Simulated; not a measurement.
{"formula": "Mg2Pt2Ga3", "space_group": "C2/m", "property": "plasma frequency and Fermi velocity", "method": {"name": "r²SCAN", "program": "The DFT code and BoltzTraP2 26.3.1", "known_error": "In our tests on 28 metals, its plasma frequencies missed the measured ones by 13% in the median and were mostly too high, most of all in the magnets Fe and FeSn, at 1.7 and 2.6 times the measured."}, "notes": ["BoltzTraP2 interpolated the bands from 3634 irreducible k-points. The sums over the Fermi surface are at 300 K, without spin–orbit coupling. The plasma frequency is Drude's, unscreened. All electrons are taken to have one mean free path λ, which isn't calculated. Correlations that make electrons heavier are left out."], "structure": {"cell": {"a": 9.362, "b": 4.068, "c": 6.72, "beta": 111.13}, "sites": [["Mg", "4i", 0.3395, 0, 0.1996], ["Pt", "4i", 0.3672, 0, 0.7919], ["Ga", "2a", 0, 0, 0], ["Ga", "4i", 0.1289, 0, 0.4572]], "relaxed_in": "r²SCAN", "starting_structure": "a calculated one from the Alexandria database"}, "values": {"plasma_frequency_eV": 5.54, "rms_fermi_velocity_1e5_m_per_s": 9.05, "resistivity_times_mean_free_path_1e-16_ohm_m2": 15.7, "lowest_plasma_frequency_eV": 3.86, "highest_plasma_frequency_eV": 6.91, "resistivity_times_mean_free_path_along_best_axis_1e-16_ohm_m2": 10.7, "resistivity_times_mean_free_path_along_worst_axis_1e-16_ohm_m2": 27.3}, "ground_state": {"method": "r²SCAN", "program": "dft", "energy_above_hull_meV_per_atom": 5, "magnetic_order": "none"}, "notes_on_the_results": {"notes": ["The plasma frequency is 6.91 eV along b, 5.41 at 2° from the normal to the ab plane and 3.86 at 2° from a, with a root mean square of 5.54. On their own k-mesh, these sums have 0.24 states per eV and atom at the Fermi level.", "The resistivity times λ is 10.7 × 10⁻¹⁶ Ω m² along b, 16.3 normal to the ab plane and 27.3 along a, with a harmonic mean of 15.7."]}, "run_times": {"this_property": ["r²SCAN single point with band energies, 8 runs (7 atoms, 400 k-points): from 9 s (bands at 205 k-points) to 29 s (bands at 1,817 k-points) on 16 vCPUs (AMD EPYC), summing to 2.3 min.", "BoltzTraP2, band interpolation and Boltzmann transport, 3 runs (7 atoms, 4 bands): from 9 s (466 irreducible k-points) to 15 s (1,326 irreducible k-points) on 4 vCPUs (AMD EPYC), summing to 34 s.", "BoltzTraP2, band interpolation and Boltzmann transport (7 atoms, 4 bands, 3,634 irreducible k-points): 40 s on 32 vCPUs (AMD EPYC).", "Together these used 60 vCPU-minutes."]}}